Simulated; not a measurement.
{"formula": "Li2ZnSnS4", "space_group": "Pc", "property": "Seebeck coefficient against doping and temperature", "of": {"carriers": "electrons"}, "method": {"name": "Boltzmann equation at a constant relaxation time, on r²SCAN's bands with spin–orbit coupling", "program": "The DFT code and BoltzTraP2 26.3.1", "known_error": "In our only tests with gaps over 1 eV in r²SCAN, on three oxides and TiCoSb, whose gaps reach 2.2 eV, it fell short of all 14 measured coefficients, typically by a third."}, "notes": ["BoltzTraP2 interpolated the bands from 156 k-points that symmetry leaves distinct, and misses further points near the edges by about 2 meV.", "Each mass is that of one parabolic band with as many electrons and the same conductivity or Seebeck coefficient.", "The values without an axis are for grains of all orientations side by side. In so low a symmetry the axes are the conductivity's principal ones, which are found anew at each doping and temperature.", "While one sign of carrier conducts, the coefficient depends on how the relaxation time changes with energy, and not on its length. The second set of values has scattering in proportion to the density of states, which in doped crystals missed measurements by more, nearly always falling short, and sometimes had the wrong sign.", "Doping only moves the Fermi level in the static crystal's bands, which is crude at 10²¹ per cm³. Phonon drag and polarons are left out, and whether the crystal can be so doped or so heated isn't calculated.", "The remaining notes are on the crystal's structure and ground state.", "The gap in r²SCAN is typically 20 to 30% too narrow, by our tests."], "values": {"net_doping_per_cm3": [1e+18, 1e+19, 1e+20, 1e+21], "seebeck_coefficient_microvolt_per_K": {"300 K": [-392, -203, -78, -60], "600 K": [-524, -331, -179, -100], "900 K": [-633, -437, -258, -126]}, "seebeck_coefficient_with_scattering_by_density_of_states_microvolt_per_K": {"300 K": [-332, -149, -17, 22], "600 K": [-431, -237, -66, 38], "900 K": [-511, -314, -128, 13]}, "seebeck_coefficient_by_axis_microvolt_per_K": {"best conducting": {"300 K": [-396, -208, -92, -81], "600 K": [-553, -362, -216, -124], "900 K": [-673, -477, -298, -149]}, "second": {"300 K": [-393, -205, -77, -23], "600 K": [-513, -320, -159, -60], "900 K": [-604, -407, -225, -85]}, "third": {"300 K": [-383, -194, -51, 3], "600 K": [-480, -285, -115, -18], "900 K": [-560, -363, -178, -44]}}, "conductivity_over_relaxation_time_1e18_per_ohm_m_s": {"300 K": [0.058, 0.57, 4.5, 22], "600 K": [0.044, 0.43, 3.5, 19], "900 K": [0.029, 0.28, 2.5, 16]}, "conductivity_over_relaxation_time_by_axis_1e18_per_ohm_m_s": {"best conducting": {"300 K": [0.068, 0.67, 5.8, 43], "600 K": [0.057, 0.56, 5.0, 38], "900 K": [0.044, 0.44, 4.2, 33]}, "second": {"300 K": [0.065, 0.64, 5.2, 18], "600 K": [0.048, 0.47, 3.8, 15], "900 K": [0.029, 0.28, 2.4, 12]}, "third": {"300 K": [0.042, 0.4, 2.7, 3.9], "600 K": [0.027, 0.26, 1.7, 3.8], "900 K": [0.013, 0.13, 1.0, 3.3]}}, "fermi_level_above_the_conduction_band_bottom_eV": {"300 K": [-0.05, 0.02, 0.14, 0.3], "600 K": [-0.18, -0.05, 0.09, 0.28], "900 K": [-0.35, -0.17, 0.02, 0.24]}, "conductivity_mass_in_electron_masses": {"300 K": [0.48, 0.5, 0.62, 1.3], "600 K": [0.64, 0.66, 0.8, 1.5], "900 K": [0.98, 0.99, 1.1, 1.7]}, "seebeck_mass_in_electron_masses": {"300 K": [0.45, 0.46, 0.58, 2.0], "600 K": [0.63, 0.65, 0.86, 1.8], "900 K": [0.98, 1.0, 1.1, 1.6]}, "highest_power_factor_over_relaxation_time_1e10_W_per_m_K2_s": {"300 K": 8.5, "600 K": 20, "900 K": 27}, "doping_at_that_power_factor_per_cm3": {"300 K": 7e+20, "600 K": 8e+20, "900 K": 7e+20}, "seebeck_coefficient_at_that_power_factor_microvolt_per_K": {"300 K": -72, "600 K": -111, "900 K": -145}, "with_a_coefficient_of_at_least_100_microvolt_per_K": {"highest_power_factor_over_relaxation_time_1e10_W_per_m_K2_s": {"300 K": 2.7}, "doping_at_that_power_factor_per_cm3": {"300 K": 3e+19}, "seebeck_coefficient_at_that_power_factor_microvolt_per_K": {"300 K": -128}}, "gap_of_these_bands_eV": 2.72}, "structure": {"cell": {"a": 6.393, "b": 6.734, "c": 10.211, "beta": 128.72}, "sites": [["Li", "2a", 0, 0.1633, 0], ["Li", "2a", 0.253, 0.3346, 0.7535], ["Zn", "2a", 0.7475, 0.3263, 0.2506], ["Sn", "2a", 0.4989, 0.1724, 0.5024], ["S", "2a", 0.116, 0.1799, 0.4964], ["S", "2a", 0.3832, 0.3271, 0.2529], ["S", "2a", 0.6262, 0.1657, 0.0087], ["S", "2a", 0.866, 0.3446, 0.7487]], "relaxed_in": "r²SCAN", "starting_structure": "a calculated one from the Materials Project"}, "ground_state": {"method": "r²SCAN", "program": "dft", "energy_above_hull_meV_per_atom": 0, "magnetic_order": "none"}, "notes_on_the_results": {"notes": ["The bands have a gap of 2.72 eV, against a gap of 2.73 eV without spin–orbit coupling.", "Within 0.3 eV of their bottom, the conduction bands have minima at Γ (one valley), at a point near k = (0.35, 0, −0.35) (2 valleys, 0.23 eV higher), at the zone-boundary point k = (0, 0.5, 0) (one valley, 0.23 eV higher) and at a point near k = (0.35, 0.5, −0.39) (2 valleys, in one spin–orbit branch, 0.26 eV higher). Here k is in the reciprocal axes of the conventional cell. Valleys with a barrier of under 15 meV between them count as one. Where the coupling parts the spins, a valley that is named for a point may lie beside it.", "The highest power factor is sought among the dopings of 10¹⁷ to 10²¹ per cm³ that give the coefficient the carriers' own sign, and leave the Fermi level within 0.5 eV of the gap. At 300 K its coefficient is under 100 μV/K in size, so the carriers' own conduction of heat would leave a poor thermoelectric."]}, "run_times": {"this_property": ["r²SCAN+SOC single point with band energies, 3 runs (16 atoms, 36 k-points): from 17 s (bands at 39 k-points) to 71 s (bands at 115 k-points) on 16 vCPUs, summing to 1.8 min.", "BoltzTraP2, band interpolation and Boltzmann transport (16 atoms, 24 bands, 156 irreducible k-points): 5 s on 4 vCPUs (AMD EPYC).", "BoltzTraP2, band interpolation and search for valleys (16 atoms, 24 bands, 156 irreducible k-points): 2 s on 4 vCPUs (AMD EPYC).", "Together these used 30 vCPU-minutes."]}}